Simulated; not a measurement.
{"formula": "Tl2LaAcS4", "space_group": "P2/m", "property": "orbital make-up of the electronic states", "method": {"name": "r²SCAN+rVV10, with Löwdin's projections of the states", "program": "our DFT code", "known_error": "In our tests on 61 crystals, our DFT code and VASP agreed within 0.05 eV on a centre and 1 point on a share nine times in ten, but another choice of orbitals often changes a share by 10 to 60% of itself, and typically moves a centre by 0.1 eV, or by 0.3 for an early metal's d and 0.7 for a metal's p."}, "notes": ["Our DFT code projects the states on free atoms' orbitals, made orthogonal by Löwdin's method, and our own script averages over energy, so counts and shares are approximate.", "A shell's centre is the mean energy of the middle 80% of its filled states, over all its element's atoms, and its marks are the means around their 10% and 90% points. Its count includes its share of the bonds, so a formally empty shell has one too.", "Energies are from the valence-band top, and states are counted down to −12 eV, or −17 for Tl 6s, Tl 6p, La 5d, Ac 6d and S 3p. A shell may have gaps between its marks, so its centre is a mean and needn't be a level. Weight in a distant band can pull a mark far out, and the centre too.", "The shares of the highest filled and the lowest empty state are means over any states that are degenerate with them. Those within 0.3 eV can differ, since a flatter band nearby can outweigh that state.", "The rest of the states lies in shells that aren't named, such as most elements' outer s, or in no orbital, as between the atoms. Most metals' empty p shells aren't projected on, so their neighbours' counts and shares take in part of that weight.", "The d shells of La and Ac are wide enough to take in part of the neighbours' states, so their weight in the filled states can be too high.", "The f shell of La is empty in the free atom, so its count is mixed in from other states, and its weight in the filled states depends much on the projection.", "The f shell of Ac is empty in the free atom, so its count is mixed in from other states, and its weight in the filled states depends much on the projection.", "These states are calculated without spin–orbit coupling, which would split Tl 6p.", "The remaining notes are on the crystal's structure and ground state.", "The gap in r²SCAN+rVV10 is typically 20 to 30% too narrow, by our tests."], "values": {"filled_shells": {"Tl 6s": {"electrons_per_atom": 1.9, "centre_eV": -4.16, "lower_mark_eV": -5.4, "upper_mark_eV": -0.8}, "Tl 6p": {"electrons_per_atom": 0.9, "centre_eV": null, "lower_mark_eV": null, "upper_mark_eV": -1.6}, "La 5d": {"electrons_per_atom": 1.7, "centre_eV": null, "lower_mark_eV": null, "upper_mark_eV": -1.2}, "La 4f": {"electrons_per_atom": 0.2, "centre_eV": -1.52, "lower_mark_eV": -4.7, "upper_mark_eV": -0.7}, "Ac 6d": {"electrons_per_atom": 1.8, "centre_eV": null, "lower_mark_eV": null, "upper_mark_eV": -1.3}, "Ac 5f": {"electrons_per_atom": 0.5, "centre_eV": -3.04, "lower_mark_eV": -11.0, "upper_mark_eV": -0.9}, "S 3p": {"electrons_per_atom": 4.7, "centre_eV": -1.96, "lower_mark_eV": -3.5, "upper_mark_eV": -1.0}}, "shares_within_0.3_eV_of_the_valence_band_top_percent": {"S 3p": 67, "Tl 6s": 21, "Ac 5f": 4, "La 4f": 3, "Ac 6d": 1, "Tl 6p": 1, "La 5d": 1, "the rest": 3}, "shares_within_0.3_eV_of_the_conduction_band_bottom_percent": {"La 5d": 30, "Ac 6d": 23, "Tl 6p": 15, "S 3p": 11, "La 4f": 10, "Ac 5f": 3, "the rest": 9}, "shares_of_the_highest_filled_state_percent": {"S 3p": 68, "Tl 6s": 21, "Ac 5f": 5, "La 4f": 4, "the rest": 2}, "shares_of_the_lowest_empty_state_percent": {"La 5d": 48, "Ac 6d": 29, "S 3p": 12, "the rest": 11}}, "structure": {"cell": {"a": 7.506, "b": 4.332, "c": 7.754, "beta": 108.81}, "sites": [["Tl", "1a", 0, 0, 0], ["Tl", "1e", 0.5, 0.5, 0], ["La", "1f", 0, 0.5, 0.5], ["Ac", "1g", 0.5, 0, 0.5], ["S", "2m", 0.2298, 0, 0.7099], ["S", "2n", 0.2551, 0.5, 0.2869]], "relaxed_in": "r²SCAN+rVV10", "starting_structure": "a calculated one from the Alexandria database"}, "ground_state": {"method": "r²SCAN+rVV10", "program": "our DFT code", "energy_above_hull_meV_per_atom": 30, "magnetic_order": "none"}, "notes_on_the_results": {"notes": ["Part of Tl 6p lies far down, among the s bands, which pull its lower mark down to −12.1 eV, and can pull its centre too, which comes out at −3.89 eV, so neither is given as a value.", "Part of La 5d lies far down, among the s bands, which pull its lower mark down to −11.6 eV, and can pull its centre too, which comes out at −3.33 eV, so neither is given as a value.", "Part of Ac 6d lies far down, among the s bands, which pull its lower mark down to −12.0 eV, and can pull its centre too, which comes out at −4.00 eV, so neither is given as a value.", "r²SCAN puts the empty f levels of La and Ac too low, so their share of the lowest empty states can be too high."]}, "run_times": {"this_property": ["Our DFT code, r²SCAN+rVV10 single point with density of states (8 atoms, 96 k-points, 832-point k-mesh for the density of states): 26 s on 16 vCPUs (Intel Xeon)."]}}